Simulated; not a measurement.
{"formula": "InGeSbO6", "space_group": "P4_2nm", "property": "large polarons", "method": {"name": "r²SCAN, by Fröhlich's model and Feynman's solution of it, from the band masses, the Born charges and the vibrations at Γ", "program": "dft", "known_error": "In our tests on six simple semiconductors and halides, the electrons' coupling lay within 20% of the value that follows from measurements in five (listed by Devreese, arXiv:cond-mat/0004497) and was half of it in CuCl (whose measured phonon we took from memory), and holes, edges of d or f bands and compounds of Pb, Bi or Po weren't tested."}, "notes": ["Spin–orbit coupling is left out. Where an edge is made of the levels of In or Sb, other than s levels, it can change that carrier's mass severalfold, and the other values change with the mass.", "Masses are in electron masses, at the polar phonons' energy from each band edge, and α is the Fröhlich coupling. The model leaves out short-range forces, which can trap a carrier whatever its α.", "The remaining notes are on the crystal's structure and ground state.", "The gap of an oxide of Zn, Cd, In or tetravalent Sn in r²SCAN is often half the real one."], "caution": "Some of these results are doubtful; see the notes after them.", "values": {"electron_frohlich_coupling": 1.05, "electron_polaron_binding_meV": 78, "electron_polaron_mass_m_e": 0.27, "hole_frohlich_coupling": 2.78, "hole_polaron_binding_meV": 214, "hole_polaron_mass_m_e": 2.9, "mean_longitudinal_polar_phonon_meV": 74}, "structure": {"cell": {"a": 4.662, "c": 9.251}, "sites": [["In", "2a", 0, 0, 0], ["Ge", "2a", 0, 0, 0.332], ["Sb", "2a", 0, 0, 0.667], ["O", "4c", 0.1801, 0.1801, 0.4937], ["O", "4c", 0.1976, 0.1976, 0.1817], ["O", "4c", 0.2089, 0.2089, 0.8224]], "relaxed_in": "r²SCAN", "starting_structure": "a calculated one from the Alexandria database"}, "ground_state": {"method": "r²SCAN", "program": "dft", "energy_above_hull_meV_per_atom": 46, "magnetic_order": "none"}, "notes_on_the_results": {"notes": ["ε∞ is 4.19 and ε₀ is 12.6, and 1/ε∞ − 1/ε₀, as a mean over directions, is 0.159. The longitudinal polar modes that screen most lie between 44 and 94 meV.", "Electrons, at Γ: the conductivity mass is 0.23, and α uses ⟨√m⟩² = 0.23. Summed over the polar modes, α is 1.05, and with a mean phonon of 74 meV the length √(ħ/2mω) is 15.0 Å. The polaron is bound by 78.3 meV, and its mass is 0.27.", "Holes, at Γ: the conductivity mass is 1.6, and α uses ⟨√m⟩² = 1.6. Summed over the polar modes, α is 2.78, and with a mean phonon of 74 meV the length √(ħ/2mω) is 5.6 Å. That is only a few atomic spacings, so the model's values are rough, and the carrier may well trap itself and hop. The polaron is bound by 214 meV, and its mass is 2.9."]}, "run_times": {"this_property": ["r²SCAN DFPT Γ-point phonons, permittivity and Born charges with their ground state (18 atoms, 64 k-points, further k-points of its own for the field's response): 68 s on 16 vCPUs (Intel Xeon).", "r²SCAN single point with band energies (18 atoms, 75 k-points, bands at 49 k-points): 48 s on 4 vCPUs (Intel Xeon).", "Together these used 21 vCPU-minutes."]}}